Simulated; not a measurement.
{"formula": "Cs2Ni2RhS4", "space_group": "Fmmm", "property": "relaxed structure and formation energy", "method": {"name": "r²SCAN+rVV10", "program": "dft"}, "notes": ["A learned potential took the relaxation's first steps, and DFT finished it. No distortion of lower symmetry was looked for, except any that an order of spins or orbitals brings, so the crystal may be unstable against one.", "The hull is built from a list of measured and predicted phases of these elements, in the same method. Most of those were relaxed by a learned potential and then loosely by DFT, which in a few left the potential's cell as it was.", "In our tests the cohesive energies of 22 transition metals missed by 0.4 eV per atom on average, and a compound carries its elements' errors in proportion.", "Our list of phases has no other structure of this formula, so none was compared.", "The calculation leaves out spin–orbit coupling, which is strong on Rh, and can change or remove the moments, and with them the order and any gap.", "r²SCAN+rVV10 can give a metal moments that are too large, or that the real one lacks, and can choose the wrong order."], "caution": "Some of these results are doubtful; see the notes after them.", "structure": {"cell": {"a": 5.903, "b": 10.196, "c": 14.353}, "sites": [["Cs", "8i", 0, 0, 0.3348], ["Ni", "8e", 0.25, 0.25, 0], ["Rh", "4a", 0, 0, 0], ["S", "16m", 0, 0.1774, 0.1022]], "relaxed_in": "r²SCAN+rVV10", "before_relaxation": {"source": "a calculated one, made by putting other elements into a structure from the Materials Project or the Crystallography Open Database and relaxing it with the learned potential PET-OMat", "space_group": "Fmmm", "cell": {"a": 5.958, "b": 10.29, "c": 15.058}, "sites": [["Cs", "8i", 0, 0, 0.3404], ["Ni", "8e", 0.25, 0.25, 0], ["Rh", "4a", 0, 0, 0], ["S", "16m", 0, 0.1763, 0.0974]]}}, "values": {"formation_energy_eV_per_atom": -0.862, "energy_above_hull_meV_per_atom": 28, "cohesive_energy_eV_per_atom": 4.14, "band_gap_eV": 0.0, "states_at_fermi_level_per_eV_per_atom": 0.23, "unenhanced_sommerfeld_coefficient_mJ_per_K2_per_mol_of_atoms": 0.54, "density_g_per_cm3": 4.72, "volume_Å3_per_atom": 24.0, "magnetic_order": "ferromagnetic", "kind_of_order_is_decided_in_this_method": false, "net_moment_μB_per_formula_unit": 1.0, "dimensions_of_bonding": 3, "is_polar": false, "nearest_neighbours_Å": {"Ni–S": 2.21, "Rh–S": 2.33, "Cs–S": 3.41}, "neighbours": {"Cs": "8 S (2 at 3.41, 4 at 3.58 and 2 at 3.80 Å), 4 Ni at 3.78 Å and 2 Rh at 3.79 Å", "Ni": "4 S at 2.21 Å, 2 Rh at 2.95 Å and 2 Ni at 2.95 Å [NiS₄ square, angles 83 to 97°]", "Rh": "4 S at 2.33 Å and 4 Ni at 2.95 Å [RhS₄ square, angles 78 to 102°]", "S": "2 Ni at 2.21 Å, 1 Rh at 2.33 Å and 4 Cs (1 at 3.41, 2 at 3.58 and 1 at 3.80 Å)"}, "shortest_distances_of_other_pairs_Å": {"Cs–Cs": 3.83}, "lowest_mixture_of_other_formulas": [{"formula": "Cs2Ni3S4", "space_group": "Fmmm", "share_of_atoms": 0.667, "formation_energy_eV_per_atom": -0.908, "structure_is_from": "the Materials Project"}, {"formula": "Cs2Rh3S4", "space_group": "Fmmm", "share_of_atoms": 0.333, "formation_energy_eV_per_atom": -0.853, "structure_is_from": "Alexandria"}], "energy_above_that_mixture_meV_per_atom": 28}, "notes_on_the_results": {"notes": ["The states at the Fermi level are averaged over about 0.1 eV. Its bands overlap so little that this average may be what gives it most of them, so they and the Sommerfeld coefficient are only rough.", "Another state ties with parallel spins, which are shown by convention.", "Through its 4 S, Ni shares edges with 2 Ni and 2 Rh. Through its 4 S, Rh shares edges with 4 Ni. That count leaves out Cs.", "The formation energy is relative to bcc Cs, ferromagnetic fcc Ni, fcc Rh and orthorhombic S₈.", "The magnetic order is undecided, since the lowest states are too close to rank with confidence.", "Any gap is under 0.05 eV, as the valence and conduction bands touch or nearly do. They are at most 0.01 eV apart."], "on_the_method": {"known_error": "On compounds with a large volume per atom in our tests, it missed measured formation enthalpies by 0.06 eV per atom and volumes by 1.7% on average. Its competing phases and elements may have used any of our builds. Put on one zero, their energies agreed within 0.13 meV per atom in nine of ten, but about one magnetic run in fifty ended in another state."}}, "run_times": {"relaxation_and_ground_state": ["The learned potential PET-OMat, first guess at the structure, which DFT may not use (9 atoms): 8 s on 4 vCPUs (AMD EPYC).", "r²SCAN+rVV10 single point, 2 runs (9 atoms): 16 s (48 k-points, spin-polarised) and 17 s (189 k-points, light settings) on 4 vCPUs (Intel Xeon).", "r²SCAN+rVV10 single point, 12 runs (spin-polarised): from 5 s to 56 s (both of those: 18 atoms, 96 k-points, light settings) on 16 vCPUs, summing to 3.9 min.", "r²SCAN+rVV10 relaxation (9 atoms, 192 k-points, spin-polarised, 6 steps): 37 s on 16 vCPUs (Intel Xeon).", "r²SCAN+rVV10 single point with band energies, 4 runs (9 atoms, 504 k-points, spin-polarised): from 15 s (bands at 15 k-points) to 53 s (bands at 200 k-points) on 16 vCPUs (Intel Xeon), summing to 1.7 min.", "Together these used 1.7 vCPU-hours."]}}